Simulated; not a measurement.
{"formula": "Co4Ni7Pt", "space_group": "P-1", "property": "orbital make-up of the electronic states", "method": {"name": "r²SCAN, with Löwdin's projections of the states", "program": "our DFT code", "known_error": "In our tests on 61 crystals, our DFT code and VASP agreed within 0.05 eV on a centre and 1 point on a share nine times in ten, but another choice of orbitals often changes a share by 10 to 60% of itself, and typically moves a centre by 0.1 eV, or by 0.3 for an early metal's d and 0.7 for a metal's p."}, "notes": ["Our DFT code projects the states on free atoms' orbitals, made orthogonal by Löwdin's method, and our own script averages over energy, so counts and shares are approximate.", "A shell's centre is the mean energy of the middle 80% of its filled states, over all its element's atoms, and its marks are the means around their 10% and 90% points. Its count includes its share of the bonds, so a formally empty shell has one too.", "Energies are from the Fermi level, and states are counted down to −12 eV. A shell may have gaps between its marks, so its centre is a mean and needn't be a level. Weight in a distant band can pull a mark far out, and the centre too.", "Densities of states are of both spins, and are converged to about 5%, except beside narrow peaks and in dips. Those at the Fermi level are averaged over about 0.1 eV, so beside a steep edge they take in its tail.", "The rest of the states lies in shells that aren't named, such as most elements' outer s, or in no orbital, as between the atoms. Most metals' empty p shells aren't projected on, so their neighbours' counts and shares take in part of that weight.", "These states are calculated without spin–orbit coupling, which would split Pt 5d.", "The remaining notes are on the crystal's structure and ground state.", "r²SCAN puts the magnetic metals Cr, Fe and Co too low in energy beside many of their compounds, so one that has been made can seem unstable, most of all where that element is among its competing phases.", "r²SCAN can give a metal moments that are too large, or that the real one lacks, and can choose the wrong order."], "values": {"filled_shells": {"Co 3d": {"electrons_per_atom": 7.7, "centre_eV": -2.95, "lower_mark_eV": -5.0, "upper_mark_eV": -0.9}, "Ni 3d": {"electrons_per_atom": 8.8, "centre_eV": -2.32, "lower_mark_eV": -4.5, "upper_mark_eV": -0.8}, "Pt 5d": {"electrons_per_atom": 9.0, "centre_eV": -4.35, "lower_mark_eV": -6.0, "upper_mark_eV": -1.2}}, "states_at_the_fermi_level_per_eV_per_atom": 0.84, "mean_states_per_eV_per_atom_in_ranges_from_the_fermi_level": {"−1.5 to 0 eV": 1.48, "−0.3 to 0 eV": 0.9, "0 to 0.3 eV": 0.9, "0 to 1.5 eV": 0.87}, "shares_at_the_fermi_level_percent": {"Ni 3d": 54, "Co 3d": 31, "Pt 5d": 5, "the rest": 11}, "states_at_the_fermi_level_per_eV_per_atom_of_its_element": {"Co 3d": 0.77, "Ni 3d": 0.77, "Pt 5d": 0.45}}, "structure": {"cell": {"a": 4.284, "b": 5.062, "c": 6.554, "alpha": 78.9, "beta": 72.56, "gamma": 89.89}, "sites": [["Co", "2i", 0.0028, 0.6683, 0.3423], ["Co", "2i", 0.5002, 0.0841, 0.6624], ["Ni", "1a", 0, 0, 0], ["Ni", "2i", 0.0003, 0.8396, 0.6622], ["Ni", "2i", 0.4963, 0.4145, 0.3391], ["Ni", "2i", 0.4982, 0.76, 1], ["Pt", "1c", 0, 0.5, 0]], "relaxed_in": "r²SCAN", "starting_structure": "a calculated one from the Alexandria database"}, "ground_state": {"method": "r²SCAN", "program": "our DFT code", "energy_above_hull_meV_per_atom": 23, "magnetic_order": "ferromagnetic"}, "notes_on_the_results": {"notes": ["Within 1.5 eV of the Fermi level the density of states, per eV and atom and averaged over about 0.1 eV, is highest (2.80) at −1.40 eV. Within 1.5 eV of the Fermi level it is lowest (0.35) at the upper end of that range."]}, "run_times": {"this_property": ["Our DFT code, r²SCAN single point with density of states (12 atoms, 378 k-points, 2,288-point k-mesh for the density of states, spin-polarised): 4.5 min on 16 vCPUs (AMD EPYC)."]}}